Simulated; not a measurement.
{"formula": "TbV4Fe8", "space_group": "I4/mmm", "property": "magnetic moments under pressure", "method": {"name": "r²SCAN, from cells of slightly less and more volume with the shape and atoms relaxed, at 0 K", "program": "our DFT code", "known_error": "In our tests of r²SCAN on three strongly magnetic metals, the net moment's fall with pressure was within 12% of the measured one in two of them, but three times too small in YFe₂, and in 29 crystals whose d ln m/d ln V was 1 or more, another meta-GGA found no magnetic order in half, and typically differed by a factor of two in the rest; none of those tests used our PAW files with 4f in the core."}, "notes": ["The remaining notes are on the crystal's structure and ground state.", "Tb is calculated as trivalent, with its 4f electrons held in the core, so their moment and levels are left out. Its PAW file is pslibrary's, regenerated with an added f projector that was set by agreement with VASP.", "r²SCAN puts the magnetic metals Cr, Fe and Co too low in energy beside many of their compounds, so one that has been made can seem unstable, most of all where that element is among its competing phases.", "r²SCAN can give a metal moments that are too large, or that the real one lacks, and can choose the wrong order."], "values": {"log_moment_slope_with_log_volume": 1.33, "hydrostatic_bulk_modulus_GPa": 133}, "structure": {"cell": {"a": 8.618, "c": 4.745}, "sites": [["Tb", "2a", 0, 0, 0], ["V", "8i", 0.3581, 0, 0], ["Fe", "8f", 0.25, 0.25, 0.25], ["Fe", "8j", 0.2727, 0.5, 0]], "relaxed_in": "r²SCAN", "starting_structure": "a calculated one from the Materials Project"}, "ground_state": {"method": "r²SCAN", "program": "our DFT code", "energy_above_hull_meV_per_atom": 76, "magnetic_order_without_4f_moments": "ferrimagnetic"}, "notes_on_the_results": {"notes": ["With 2% less and more volume (steps of 0.02 in ln V), and the shape and atoms relaxed, in the same magnetic order, the pressure changes by +2.78 and −2.53 GPa, which is a bulk modulus of 133 GPa. Each 1% of volume changes a by 0.37% and c by 0.27%.", "The integral of the spin density's size, which is 2.18 μB per atom, changes by −2.71% when squeezed and by +2.61% when stretched, so d ln m/d ln V is 1.33. The net moment changes by −0.065 and +0.065 μB per formula unit."]}, "run_times": {"this_property": ["Our DFT code, r²SCAN relaxation in a fixed cell, 5 runs (13 atoms, 648 k-points, spin-polarised): from 29 s (2 steps) to 59 s (4 steps) on 16 vCPUs (AMD EPYC), summing to 3.5 min."]}}